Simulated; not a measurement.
{"formula": "Rb4KHg3F12", "space_group": "Im-3m", "property": "orbital make-up of the electronic states", "method": {"name": "r²SCAN, with Löwdin's projections of the states", "program": "our DFT code", "known_error": "In our tests on 61 crystals, our DFT code and VASP agreed within 0.05 eV on a centre and 1 point on a share nine times in ten, but another choice of orbitals often changes a share by 10 to 60% of itself, and typically moves a centre by 0.1 eV, or by 0.3 for an early metal's d and 0.7 for a metal's p."}, "notes": ["Our DFT code projects the states on free atoms' orbitals, made orthogonal by Löwdin's method, and our own script averages over energy, so counts and shares are approximate.", "A shell's centre is the mean energy of the middle 80% of its filled states, over all its element's atoms, and its marks are the means around their 10% and 90% points. Its count includes its share of the bonds, so a formally empty shell has one too.", "What a shell has below the lowest energy that is counted, as in the 2s bands of N, O and F, is left out, so its count can be short.", "Energies are from the Fermi level, and states are counted down to −12 eV, or −17 for Rb 4p, K 3p and Hg 5d. A shell may have gaps between its marks, so its centre is a mean and needn't be a level. Weight in a distant band can pull a mark far out, and the centre too.", "Densities of states are of both spins, and are converged to about 5%, except beside narrow peaks and in dips. Those at the Fermi level are averaged over about 0.1 eV, so beside a steep edge they take in its tail.", "The empty d shells of Rb and K aren't projected on, though those of Ca, Sr and Ba are. So the other atoms' figures take in part of that weight, and can read up to about a fifth higher than they would beside one of those three.", "The rest of the states lies in shells that aren't named, such as most elements' outer s, or in no orbital, as between the atoms. Most metals' empty p shells aren't projected on, so their neighbours' counts and shares take in part of that weight.", "These states are calculated without spin–orbit coupling, which would split Hg 5d and Rb 4p.", "The remaining notes are on the crystal's structure and ground state.", "Without a U, r²SCAN can turn an insulating oxide or halide with moments into a metal.", "r²SCAN can give a metal moments that are too large, or that the real one lacks, and can choose the wrong order."], "caution": "The crystal's structure or ground state is in some doubt; see the notes after the results.", "structure": {"cell": {"a": 9.161}, "sites": [["Rb", "8c", 0.25, 0.25, 0.25], ["K", "2a", 0, 0, 0], ["Hg", "6b", 0, 0.5, 0.5], ["F", "12d", 0.25, 0, 0.5], ["F", "12e", 0.2686, 0, 0]], "relaxed_in": "r²SCAN", "starting_structure": "a calculated one from the Alexandria database"}, "values": {"filled_shells": {"Rb 4p": {"electrons_per_atom": 6.0, "centre_eV": -9.11, "lower_mark_eV": -9.2, "upper_mark_eV": -9.0}, "K 3p": {"electrons_per_atom": 6.0, "centre_eV": -10.73, "lower_mark_eV": -10.8, "upper_mark_eV": -10.3}, "Hg 5d": {"electrons_per_atom": 9.8, "centre_eV": -4.68, "lower_mark_eV": -6.1, "upper_mark_eV": -1.6}, "F 2p": {"electrons_per_atom": 5.7, "centre_eV": -2.74, "lower_mark_eV": -5.2, "upper_mark_eV": -1.7}}, "states_at_the_fermi_level_per_eV_per_atom": 0.29, "mean_states_per_eV_per_atom_in_ranges_from_the_fermi_level": {"−1.5 to 0 eV": 0.23, "−0.3 to 0 eV": 0.33, "0 to 0.3 eV": 0.16, "0 to 1.5 eV": 0.033}, "shares_at_the_fermi_level_percent": {"F 2p": 63, "Hg 5d": 36, "the rest": 2}, "states_at_the_fermi_level_per_eV_per_atom_of_its_element": {"Hg 5d": 0.69, "F 2p": 0.31}}, "ground_state": {"method": "r²SCAN", "program": "our DFT code", "energy_above_hull_meV_per_atom": 1, "magnetic_order": "ferromagnetic", "kind_of_order_is_decided_in_this_method": false}, "notes_on_the_results": {"notes": ["Within 1.5 eV of the Fermi level the density of states, per eV and atom and averaged over about 0.1 eV, is highest (0.45) at −0.30 eV. It stays above half of that from −0.62 to +0.13 eV. Within 1.5 eV of the Fermi level it is lowest (0.000) at +1.45 eV.", "The remaining notes are on the crystal's structure and ground state.", "The ground state's Fermi level lies about 0.2 eV below a gap of about 2.6 eV, with 1 hole between them for every 20 atoms. A functional without exact exchange, or a high symmetry, can spread out a carrier that the real crystal traps."]}, "run_times": {"this_property": ["Our DFT code, r²SCAN single point with density of states (20 atoms, 6×6×6 k-mesh, 10×10×10 k-mesh for the density of states, spin-polarised): 46 s on 16 vCPUs (Intel Xeon)."]}}